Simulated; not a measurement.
{"formula": "Co2Ni5Pd2", "space_group": "C2/m", "property": "magnetocrystalline anisotropy and orbital moments", "method": {"name": "r²SCAN with spin–orbit coupling, in the projected form, by second variation, summed by tetrahedra, without the spins' canting", "program": "dft", "known_error": "On 20 ferromagnetic metals in our tests, given their measured structures and orders, it had the measured easy direction for 16 and the anisotropy constant within a factor of two for 10, but another order can reverse its sign. r²SCAN has no unique form for spins that can tilt. On 60 random magnets with small cells, in the DFT code but with smearing, older PAW data and coarser k-meshes, the spin–orbit part in its multicollinear form, which we trust less, differed from the projected form's by a median of 21%, and had the other sign for 6."}, "notes": ["The anisotropy field is 2K/M, the magnetic hardness is √(K/μ₀M²), and the bound on the energy product is for a coercivity as large as that field.", "The anisotropy is for 0 K, and includes the dipolar energy. We haven't tested the orbital moments against measurements.", "An element's sites are numbered as they come in the structure.", "The remaining notes are on the crystal's structure and ground state.", "r²SCAN puts the magnetic metals Cr, Fe and Co too low in energy beside many of their compounds, so one that has been made can seem unstable, most of all where that element is among its competing phases.", "r²SCAN can give a metal moments that are too large, or that the real one lacks, and can choose the wrong order."], "values": {"anisotropy_constant_MJ_per_m3": 0.78, "anisotropy_energy_meV_per_magnetic_atom": 0.073, "easy_axis": "[201]", "hard_axis": "[−0.41 0 1]", "direction_is_clear_of_the_k_point_error": true, "anisotropy_field_T": 2.1, "magnetic_hardness_parameter": 1.08, "bound_on_the_energy_product_kJ_per_m3": 166, "spin_magnetisation_T": 0.91, "orbital_moments_μB": {"spins along [201]": {"Co": 0.089, "Ni1": 0.064, "Ni2": 0.059, "Ni3": 0.058, "Pd": 0.022}, "spins along b": {"Co": 0.083, "Ni1": 0.062, "Ni2": 0.056, "Ni3": 0.059, "Pd": 0.026}}}, "structure": {"cell": {"a": 8.363, "b": 2.576, "c": 10.678, "beta": 114.12}, "sites": [["Co", "4i", 0.3293, 0, 0.4455], ["Ni", "2a", 0, 0, 0], ["Ni", "4i", 0.0038, 0, 0.3489], ["Ni", "4i", 0.3321, 0, 0.7618], ["Pd", "4i", 0.3363, 0, 0.122]], "relaxed_in": "r²SCAN", "starting_structure": "a calculated one from the Alexandria database"}, "ground_state": {"method": "r²SCAN", "program": "dft", "energy_above_hull_meV_per_atom": 62, "magnetic_order": "ferromagnetic"}, "notes_on_the_results": {"notes": ["Spin–orbit coupling is added to the collinear state by second variation. In r²SCAN the spin moments within atomic spheres are Co 2.04, Ni1 0.96, Ni2 0.84, Ni3 0.84, Pd 0.25 μB. The magnetic atoms are taken to be those of Co, Ni1, Ni2 and Ni3.", "The easiest direction is [201]. Spins along b cost 0.073 meV per magnetic atom more, and along [−0.41 0 1], the hardest, 0.123. The barrier between the first two is K = 0.78 MJ/m³, to within about 0.04 from the k-points and how they are summed.", "In meV per magnetic atom, the energy along b less that along [201] is made of +0.071 from spin–orbit coupling in second variation with smearing, +0.007 from removing the smearing and −0.005 from the dipolar fields between the atoms (without a sample's shape). Half the change in each element's spin–orbit energy is Co +0.042, Ni +0.010, Pd +0.017. That splits what two elements cause together equally between them, and would add up to the first part if second order were exact.", "Orbital moments are means over a site's atoms, projected on orthogonalised (Löwdin) atomic orbitals, in second variation, and positive where parallel to the atom's spin.", "The dipolar part is summed over the spin density of the run without spin–orbit coupling. It leaves out each atom's field on itself, taking an atom to be all the points that lie nearest to it.", "In its projected form, r²SCAN sees the spin density only along the direction that is being tested, so a tilt of the spins away from that direction has no exchange field. Symmetry lets the spins cant when they lie along some of these directions. The projected form leaves out the energy of that canting, which can exceed the whole anisotropy, and reverse its sign.", "The finest k-mesh has 3,456 points. The directions' energies are summed on it by tetrahedra, which have no smearing but converge more slowly with the k-mesh. The density, the spin and orbital moments and the elements' shares have a Gaussian smearing of 0.1 eV. The PAW data and the cutoff, of 561 eV, are the defaults of the DFT code."]}, "run_times": {"this_property": ["r²SCAN single point (9 atoms, 432 k-points, spin-polarised): 38 s on 8 vCPUs (Intel Xeon).", "NumPy and SciPy, dipolar sum over the spin density: 3 s on 8 vCPUs (Intel Xeon).", "r²SCAN single point with force-theorem magnetic anisotropy, continued from the converged state (9 atoms, 432 k-points, 3,456-point k-mesh for the non-self-consistent bands, spin-polarised): 5.0 min on 8 vCPUs (Intel Xeon).", "Together these used 45 vCPU-minutes."]}}